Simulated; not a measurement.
{"formula": "K3Mo2O7Br", "space_group": "P6_3/mmc", "property": "refractive index and optical absorption", "method": {"name": "r²SCAN by independent particles, moved to HSE06's gap, without excitons, local fields, phonons or spin–orbit coupling", "program": "dft", "known_error": "In our tests on 54 crystals with direct gaps over 1.2 eV, it missed the refractive index measured below the gap by 3% on average, while Abbe numbers were about a quarter too high, and absorption near the edge was often only half the measured."}, "notes": ["The onsets share the error of HSE06's gap. In our tests on 35 oxides of early transition metals to which it gave over 4 eV, HSE06's gap was always wider than the measured one, mostly an edge of absorption, by 1.0 eV on average.", "The remaining notes are on the crystal's structure and ground state.", "In a wide-gap oxide of Ti, V, Nb, Ta, Mo or W, the gap in r²SCAN is typically 0 to 15% below the measured edge of absorption, by our tests."], "caution": "Some of these results are doubtful; see the notes after them.", "structure": {"cell": {"a": 5.997, "c": 15.626}, "sites": [["K", "2c", "1/3", "2/3", 0.25], ["K", "4f", "1/3", "2/3", 0.5409], ["Mo", "4e", 0, 0, 0.13], ["O", "2b", 0, 0, 0.25], ["O", "12k", 0.157, 0.314, 0.0917], ["Br", "2d", "1/3", "2/3", 0.75]], "relaxed_in": "r²SCAN", "starting_structure": "a calculated one from the Materials Project"}, "values": {"refractive_index_at_long_wavelengths": 1.84, "electronic_permittivity": 3.38, "refractive_index_at_589_nm": 1.88, "refractive_index_at_589_nm_by_polarisation": {"across c": 1.91, "along c": 1.82}, "birefringence_at_long_wavelengths": 0.084, "birefringence_at_589_nm": 0.091, "abbe_number": 29, "onset_of_direct_absorption_at_1_per_μm_eV": 4.47, "onset_above_band_gap_eV": 0.14, "onset_of_direct_absorption_at_10_per_μm_eV": 5.37, "direct_absorption_at_589_nm_per_μm": 0, "efficiency_of_an_ideal_solar_cell_0.5_μm_thick_by_direct_absorption_percent": 0.0}, "ground_state": {"method": "r²SCAN", "program": "dft", "energy_above_hull_meV_per_atom": 12, "magnetic_order": "none"}, "notes_on_the_results": {"notes": ["Every transition is moved up by 0.83 eV, which makes the least direct gap 4.33 eV, as in HSE06. That is also its band gap.", "The transition across r²SCAN's least direct gap, at M, is forbidden or nearly so: its Kane energy 2|p|²/m is under 0.01 eV. The first transition at that point whose mean Kane energy is 1 eV or more lies 1.36 eV higher.", "The polarisations' onsets lie close together: their spread, from where one reaches 1 per μm to where all do, is 0.08 eV.", "Up to 11 eV, the mean ε₂, smoothed, has 5 peaks, of which the lowest in energy and the most prominent are 0.44 at 4.7 eV, 4.1 at 5.9 eV, 6.9 at 6.6 eV and 4.8 at 8.5 eV.", "Spin–orbit coupling, which is left out, narrows the band gap by 0.09 eV, and may move the onsets by as much."]}, "run_times": {"this_property": ["HSE06 single point with band energies (26 atoms, 32 k-points, bands at 2 k-points): 42 s on 16 vCPUs (AMD EPYC).", "r²SCAN single point with independent-particle optics, 2 runs (26 atoms, 50 k-points): 36 s (1 k-point for the optics, 71 empty bands) and 12 min (115 empty bands) on 4 vCPUs (AMD EPYC).", "Together these used 62 vCPU-minutes."]}}